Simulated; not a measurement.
{"formula": "K2Cu2HfS4", "space_group": "C2/m", "property": "relaxed structure and formation energy", "method": {"name": "r²SCAN", "program": "dft", "known_error": "On compounds other than oxides and halides in our tests, it missed measured formation enthalpies by 0.06 eV per atom and volumes by 1.6% on average. Its competing phases and elements may have used any of our builds. Put on one zero, their energies agreed within 0.13 meV per atom in nine of ten, but about one magnetic run in fifty ended in another state."}, "notes": ["A learned potential took the relaxation's first steps, and DFT finished it. No distortion of lower symmetry was looked for, except any that an order of spins or orbitals brings, so the crystal may be unstable against one.", "The values with spin–orbit coupling rest on a further run, with no atom moved. All the others leave it out.", "The hull is built from a list of measured and predicted phases of these elements, in the same method. Most of those were relaxed by a learned potential and then loosely by DFT, which in a few left the potential's cell as it was.", "In our tests the cohesive energies of 22 transition metals missed by 0.4 eV per atom on average, and a compound carries its elements' errors in proportion.", "A label such as S1 counts that element's sites, in the structure's order.", "The formation energy is relative to bcc K, fcc Cu, hcp Hf and orthorhombic S₈.", "Our list of phases has no other structure of this formula, so none was compared.", "r²SCAN puts Cu's and Ag's filled d levels too high, so such a compound's gap is typically 0.6 to 1.1 eV too narrow, and can close."], "caution": "Some of these results are doubtful; see the notes after them.", "values": {"formation_energy_eV_per_atom": -1.284, "energy_above_hull_meV_per_atom": 0, "cohesive_energy_eV_per_atom": 4.36, "band_gap_eV": 0.28, "gap_is_direct": true, "least_direct_gap_eV": 0.28, "density_g_per_cm3": 4.59, "volume_Å3_per_atom": 20.56, "magnetic_order": "none", "formation_energy_with_spin_orbit_eV_per_atom": -1.282, "band_gap_with_spin_orbit_eV": 0.28, "least_direct_gap_with_spin_orbit_eV": 0.28, "dimensions_of_bonding": 3, "is_polar": false, "nearest_neighbours_Å": {"Cu–S": 2.3, "Hf–S": 2.58, "K–S": 3.15}, "neighbours": {"K": "7 S at 3.15 to 3.31 Å", "Cu": "4 S (1 at 2.30, 2 at 2.33 and 1 at 2.43 Å), 2 Cu at 2.66 Å and 2 Hf at 3.17 Å [CuS₄ tetrahedron, angles 106 to 112°]", "Hf": "6 S (2 at 2.58 and 4 at 2.59 Å) and 4 Cu at 3.17 Å [HfS₆ octahedron, angles 86 to 94°]", "S1": "3 Cu (2 at 2.33 and 1 at 2.43 Å), 1 Hf at 2.58 Å and 3 K (2 at 3.15 and 1 at 3.23 Å)", "S2": "1 Cu at 2.30 Å, 2 Hf at 2.59 Å and 4 K (2 at 3.24 and 2 at 3.31 Å)"}, "shortest_distances_of_other_pairs_Å": {"K–Cu": 3.49, "K–K": 3.58, "Hf–Hf": 3.78, "K–Hf": 4.0}, "lowest_mixture_of_other_formulas": [{"formula": "KCuHfS3", "space_group": "Cmcm", "share_of_atoms": 0.593, "formation_energy_eV_per_atom": -1.479, "structure_is_from": "the Materials Project"}, {"formula": "K3Cu4S4", "space_group": "Pbam", "share_of_atoms": 0.272, "formation_energy_eV_per_atom": -0.815, "structure_is_from": "the Materials Project"}, {"formula": "K4HfS4", "space_group": "P-1", "share_of_atoms": 0.111, "formation_energy_eV_per_atom": -1.624, "structure_is_by_analogy": true}, {"formula": "Cu", "share_of_atoms": 0.025}], "energy_above_that_mixture_meV_per_atom": -6}, "structure": {"cell": {"a": 13.888, "b": 3.781, "c": 7.462, "beta": 109.17}, "sites": [["K", "4i", 0.1361, 0, 0.5627], ["Cu", "4i", 0.3191, 0, 0.0132], ["Hf", "2a", 0, 0, 0], ["S", "4i", 0.1937, 0, 0.1769], ["S", "4i", 0.4825, 0, 0.225]], "relaxed_in": "r²SCAN", "before_relaxation": {"source": "a calculated one, made by putting other elements into a structure from the Materials Project or the Crystallography Open Database and relaxing it with the learned potential PET-OMat", "space_group": "C2/m", "cell": {"a": 13.903, "b": 3.797, "c": 7.527, "beta": 109.01}, "sites": [["K", "4i", 0.1361, 0, 0.5639], ["Cu", "4i", 0.3211, 0, 0.0118], ["Hf", "2a", 0, 0, 0], ["S", "4i", 0.1939, 0, 0.1768], ["S", "4i", 0.4836, 0, 0.2243]]}}, "notes_on_the_results": {"notes": ["With a gap as narrow as this crystal's, r²SCAN can put the wrong valley lowest, as it does in Ge.", "Through its 4 S, Cu shares edges with 2 Cu and 2 Hf, and corners with 2 Cu (Cu–S–Cu 108°) and 1 Hf. Through its 6 S, Hf shares edges with 4 Cu and 2 Hf, and corners with 2 Cu. That count leaves out K.", "No moments survive from a start with parallel spins.", "The band gap is direct, at Γ.", "Spin–orbit coupling changes the gap by at most a third, and on average narrows the direct gaps by under a third of the least one, so the bands are taken not to be inverted by it."]}, "run_times": {"relaxation_and_ground_state": ["The learned potential PET-MAD, first guess at the structure, which DFT may not use (9 atoms): 11 s on 4 vCPUs (AMD EPYC).", "r²SCAN single point, 6 runs (9 atoms): from 12 s (80 k-points, light settings) to 35 s (288 k-points) on 4 vCPUs (Intel Xeon), summing to 1.9 min.", "r²SCAN relaxation (9 atoms, 108 k-points, 6 steps): 12 s on 16 vCPUs (Intel Xeon).", "r²SCAN single point with band energies (9 atoms, 135 k-points, bands at 204 k-points): 6 s on 16 vCPUs (AMD EPYC).", "r²SCAN single point with band energies (9 atoms, 135 k-points, bands at 15 k-points): 14 s on 4 vCPUs (Intel Xeon).", "r²SCAN+SOC single point with band energies, 2 runs (9 atoms, 80 k-points): 9 s (bands at 10 k-points) and 20 s (with a search for the band edges over many further k-points) on 16 vCPUs (Intel Xeon).", "Together these used 22 vCPU-minutes."]}}